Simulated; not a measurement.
{"formula": "Ti4Mn3Co", "space_group": "P4/mmm", "property": "relaxed structure and formation energy", "method": {"name": "r²SCAN", "program": "dft", "known_error": "On magnetic metals in our tests, it missed measured formation enthalpies by 0.08 eV per atom and volumes by 2% on average. Its competing phases and elements may have used any of our builds. Put on one zero, their energies agreed within 0.13 meV per atom in nine of ten, but about one magnetic run in fifty ended in another state."}, "notes": ["A learned potential took the relaxation's first steps, and DFT finished it. No distortion of lower symmetry was looked for, except any that an order of spins or orbitals brings, so the crystal may be unstable against one.", "The hull is built from a list of measured and predicted phases of these elements, in the same method. Most of those were relaxed by a learned potential and then loosely by DFT, which in a few left the potential's cell as it was.", "In our tests the cohesive energies of 22 transition metals missed by 0.4 eV per atom on average, and a compound carries its elements' errors in proportion.", "The states at the Fermi level are averaged over about 0.1 eV.", "A label such as Ti1 counts that element's sites, in the structure's order.", "The formation energy is relative to ω-Ti (lower in r²SCAN than its usual form), antiferromagnetic δ-Mn (lower in r²SCAN than its usual form) and ferromagnetic fcc Co (lower in r²SCAN than its usual form).", "r²SCAN puts the magnetic metals Cr, Fe and Co too low in energy beside many of their compounds, so one that has been made can seem unstable, most of all where that element is among its competing phases. In our tests, the formation energies of CoSb, Co₂P, Zr₂Co, HfCo₂, FeGe, FeSi and Cr₃Si lay about 0.1 to 0.2 eV per atom above measured ones, but those of Pt's alloys with Cr or Fe (CrPt₃, FePt, FePt₃ and Fe₃Pt) lay about as far below.", "r²SCAN can give a metal moments that are too large, or that the real one lacks, and can choose the wrong order."], "structure": {"cell": {"a": 2.993, "c": 11.993}, "sites": [["Ti", "2g", 0, 0, 0.1345], ["Ti", "2g", 0, 0, 0.3752], ["Mn", "1c", 0.5, 0.5, 0], ["Mn", "2h", 0.5, 0.5, 0.2541], ["Co", "1d", 0.5, 0.5, 0.5]], "relaxed_in": "r²SCAN", "before_relaxation": {"source": "a guess, made by putting other elements into a known structure and scaling its cell", "space_group": "P4/mmm", "cell": {"a": 2.998, "c": 11.768}, "sites": [["Ti", "2g", 0, 0, 0.1274], ["Ti", "2g", 0, 0, 0.3764], ["Mn", "1c", 0.5, 0.5, 0], ["Mn", "2h", 0.5, 0.5, 0.2574], ["Co", "1d", 0.5, 0.5, 0.5]]}}, "values": {"formation_energy_eV_per_atom": -0.203, "energy_above_hull_meV_per_atom": 4, "cohesive_energy_eV_per_atom": 4.35, "band_gap_eV": 0.0, "states_at_fermi_level_per_eV_per_atom": 0.64, "unenhanced_sommerfeld_coefficient_mJ_per_K2_per_mol_of_atoms": 1.52, "density_g_per_cm3": 6.42, "volume_Å3_per_atom": 13.43, "magnetic_order": "ferrimagnetic", "kind_of_order_is_decided_in_this_method": true, "net_moment_μB_per_formula_unit": 1.62, "dimensions_of_bonding": 3, "is_polar": false, "nearest_neighbours_Å": {"Ti–Mn": 2.56, "Ti–Co": 2.59}, "neighbours": {"Ti1": "8 Mn (4 at 2.56 and 4 at 2.66 Å) and 6 Ti (1 at 2.89, 4 at 2.99 and 1 at 3.22 Å)", "Ti2": "4 Mn at 2.57 Å, 4 Co at 2.59 Å and 6 Ti (1 at 2.89 and 5 at 2.99 Å)", "Mn1": "8 Ti at 2.66 Å and 6 Mn (4 at 2.99 and 2 at 3.05 Å)", "Mn2": "8 Ti (4 at 2.56 and 4 at 2.57 Å), 1 Co at 2.95 Å and 5 Mn (4 at 2.99 and 1 at 3.05 Å)", "Co": "8 Ti at 2.59 Å, 2 Mn at 2.95 Å and 4 Co at 2.99 Å"}, "lowest_mixture_of_other_formulas": [{"formula": "TiMn", "space_group": "Pm-3m", "share_of_atoms": 0.5, "formation_energy_eV_per_atom": -0.124, "structure_is_by_analogy": true}, {"formula": "Ti2MnCo", "space_group": "P4/mmm", "share_of_atoms": 0.5, "formation_energy_eV_per_atom": -0.291, "structure_is_from": "OQMD"}], "energy_above_that_mixture_meV_per_atom": 4}, "notes_on_the_results": {"notes": ["Another structure of this formula, one from Alexandria in space group Pmmm, lies 13 meV per atom above the crystal."]}, "run_times": {"relaxation_and_ground_state": ["The learned potential PET-OMat, first guess at the structure, which DFT may not use (8 atoms): 11 s on 4 vCPUs (Intel Xeon).", "r²SCAN single point, 5 runs (spin-polarised): from 34 s (8 atoms, 98 k-points) to 78 s (8 atoms, 392 k-points, light settings) on 4 vCPUs (Intel Xeon), summing to 5.2 min.", "r²SCAN relaxation, 5 runs (spin-polarised): from 13 s (8 atoms, 864 k-points, 5 steps) to 28 s (16 atoms, 196 k-points, 7 steps) on 16 vCPUs (AMD EPYC), summing to 99 s.", "r²SCAN relaxation (8 atoms, 324 k-points, 6 steps): 17 s on 4 vCPUs (Intel Xeon).", "r²SCAN single point, 18 runs: from 11 s (8 atoms, 392 k-points, light settings) to 74 s (16 atoms, 196 k-points, spin-polarised, light settings) on 4 vCPUs (Intel Xeon), summing to 10 min.", "r²SCAN single point, 5 runs (16 atoms, spin-polarised): from 11 s (200 k-points, light settings) to 30 s (392 k-points) on 16 vCPUs, summing to 91 s.", "r²SCAN single point with band energies (8 atoms, 864 k-points, bands at 207 k-points, spin-polarised): 28 s on 16 vCPUs (Intel Xeon).", "Together these used 2.0 vCPU-hours."]}}